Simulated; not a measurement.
{"material": "TaNi₃ on In₂AsP(001)", "family": "metallic compounds on III–V and II–VI semiconductors", "design": {"semiconductor": "In2AsP", "face": "(001)", "contact": "TaNi3"}, "name": "TaNi₃ on In₂AsP(001)", "semiconductor": "In2AsP", "semiconductor_face": "(001)", "contact": "TaNi3", "contact_structure": "relaxed from COD 1522612", "contact_space_group": "I4/mmm", "spin": "none, so any magnetic order is left out", "terminating_element": null, "segregated_element": null, "method": "Periodic cells of alternating semiconductor and contact, each with two interfaces and its own orientation of the contact, which takes the strain. The learned potential PET-MAD chose each cell's endings and arrangement. Our DFT code then relaxed all but the semiconductor's middle in r²SCAN (PAW, 480 eV). A barrier joins r²SCAN's Fermi level to the bulk's HSE06 band edges through the electrostatic potential in that middle, with spin–orbit coupling in the valence edge. It and the interface energy are means of the cell's two interfaces. The interface energy is against the bulk semiconductor and the strained contact, whose strain energy is the learned potential's, at the chemical potentials given, which are in the middle of any range that is left free, and against the pure element for any added atoms. That with no reservoir has each cell at the potentials that favour it least, of those that the two crystals allow with the difference between the two mixed elements held as given. A relaxation has settled once its forces are under 0.12 eV/Å and the next step promises under 0.03 eV, or once they are under 0.35 eV/Å and two steps have gained under 0.03 eV.", "check_against_measurements": {"summary": "This method failed its comparison with measurements on such contacts. Against 47 published barriers of cleanly laid contacts on III–V crystals, nearly all pure metals and two on an antimony-covered face, it was 0.30 eV off (root mean square), and 0.19 eV too low on average. The difference between two contacts on one crystal was 0.22 eV off, which is worse than the 0.17 eV of predicting none, though the difference between two semiconductors under one metal did beat that. These compounds, the ordered alloys and interface energies are unchecked. So these values are this method's, and aren't known to be a real contact's.", "properties": {}}, "notes": ["arsenic's chemical potential is against its layers as r²SCAN relaxed them, which lie much further apart than in grey arsenic", "every interface is clean and at 0 K; the search lets the outer 3 to 4 Å of each crystal mix, which for a reactive metal can take up most or all of the contact, as that may be only 11 Å thick", "the search is short and can miss the lowest arrangement, and the barriers have no image lowering or band bending", "the k-mesh is shifted to leave out the zone's centre, so states at a band's very edge aren't sampled; a negative barrier means that the Fermi level lies in the band, and its size is rough", "VASP supplied the band edges' small steps from the k-mesh to the true extrema, and the spin–orbit shift", "the two mixed elements' chemical potentials differ as the energies of formation of InAs and InP do, or as nearly as the contact allows", "In₂AsP is an ordered crystal, which stands for the alloy with equal parts"], "caution": "Some of these results are doubtful; see the notes after them.", "electron_barrier_eV": -0.1, "hole_barrier_eV": 0.85, "hse06_band_gap_eV": 0.75, "interface_energy_J_per_m2": 0.63, "interface_energy_with_no_reservoir_J_per_m2": 1.16, "values_are": "means over the cells", "cells_without_a_result": 0, "barrier_standard_error_eV": 0.1, "barrier_standard_error_is": "from the 0.14 eV by which such a contact's cells usually scatter", "chemical_potentials_against_the_elements_eV": {"In": -0.37, "As": -0.39, "P": -0.37, "Ta": -0.68, "Ni": -0.23}, "cells": [{"contact_face": "(101)", "contact_strains_percent": [3.1, -5.6], "area_angstrom2": 72.2, "formula": "As22In36Ni70P21Ta20", "electron_barrier_eV": -0.12, "hole_barrier_eV": 0.87, "interface_energy_J_per_m2": 0.56, "rough_electron_barriers_at_the_semiconductors_upper_and_lower_faces_from_the_field_in_its_middle_eV": [-0.22, -0.01], "k_mesh": [4, 4, 1], "largest_force_eV_per_angstrom": 0.102, "relaxation_settled": true, "thickest_mixed_layer_angstrom": 0.4, "contact_atoms": 90, "contact_atoms_over_3.6_angstrom_from_the_semiconductors": 54, "structure_from_the_learned_potential": {"lattice_angstrom": [[-8.495, 0.0, 0.0], [-4.247, -8.496, 0.0], [0.988, -3.264, 43.332]], "species": ["Ta", "Ta", "Ta", "Ta", "Ta", "Ni", "Ni", "Ni", "Ni", "Ni", "Ni", "Ni", "Ni", "Ni", "Ni", "Ni", "Ni", "Ni", "P", "P", "P", "P", "P", "Ni", "Ni", "As", "In", "In", "In", "In", "As", "As", "As", "As", "In", "In", "In", "In", "P", "P", "P", "P", "In", "In", "In", "In", "As", "As", "As", "As", "In", "In", "In", "In", "P", "P", "P", "P", "In", "In", "In", "In", "As", "As", "As", "As", "In", "In", "In", "In", "P", "P", "P", "P", "In", "In", "In", "In", "As", "As", "As", "As", "In", "In", "In", "In", "P", "P", "P", "P", "In", "In", "In", "In", "As", "As", "As", "As", "As", "Ni", "Ni", "Ni", "Ni", "Ni", "Ni", "Ni", "Ni", "Ni", "Ni", "Ta", "Ta", "Ta", "Ta", "Ta", "Ni", "Ni", "Ni", "Ni", "Ni", "Ni", "Ni", "Ni", "Ni", "Ni", "Ni", "Ni", "Ni", "Ni", "Ni", "Ta", "Ta", "Ta", "Ta", "Ta", "Ni", "Ni", "Ni", "Ni", "Ni", "Ni", "Ni", "Ni", "Ni", "Ni", "Ni", "Ni", "Ni", "Ni", "Ni", "Ta", "Ta", "Ta", "Ta", "Ta", "Ni", "Ni", "Ni", "Ni", "Ni", "Ni", "Ni", "Ni", "Ni", "Ni", "Ni", "Ni", "Ni", "Ni", "Ni"], "cartesian_positions_angstrom": [[-7.661, -6.365, -17.157], [-11.955, -8.041, -17.13], [-3.459, -4.692, -17.126], [-3.459, -1.35, -17.085], [-7.708, -2.885, -17.083], [-9.402, -8.002, -16.448], [-9.404, -4.734, -16.445], [-5.217, -6.365, -16.362], [-5.195, -2.958, -16.335], [-0.949, -1.275, -16.333], [-11.088, -6.376, -15.335], [-7.174, -8.215, -15.256], [-7.177, -4.507, -15.248], [-2.53, -3.349, -15.226], [-6.787, -0.872, -15.217], [-4.716, -4.637, -14.582], [-4.719, -8.088, -14.582], [-8.525, -6.363, -14.594], [-6.172, -2.81, -14.388], [-1.926, -1.412, -14.383], [-6.221, -6.361, -14.382], [-9.354, -4.431, -14.293], [-9.352, -8.294, -14.293], [-8.417, -2.391, -14.115], [-4.165, -1.839, -14.112], [-3.697, -6.363, -13.337], [-8.43, -0.499, -12.154], [-4.186, -3.732, -12.154], [-4.232, -0.573, -11.836], [-8.484, -3.652, -11.836], [-2.036, -0.01, -10.544], [-6.287, -4.227, -10.547], [-2.16, -4.182, -10.49], [-6.404, -0.055, -10.488], [-10.623, -6.364, -8.978], [-6.37, -6.364, -8.976], [-6.37, -2.159, -8.908], [-2.124, -2.081, -8.908], [-8.495, -6.372, -7.501], [-4.247, -6.372, -7.501], [-4.247, -2.124, -7.501], [-8.495, -2.124, -7.501], [-8.495, -4.248, -6.048], [-4.247, -4.248, -6.048], [-4.247, 0.0, -6.048], [0.0, 0.0, -6.048], [-10.618, -4.248, -4.501], [-6.371, -4.248, -4.501], [-6.371, 0.0, -4.501], [-2.124, 0.0, -4.501], [-10.618, -6.372, -2.952], [-6.371, -6.372, -2.952], [-6.371, -2.124, -2.952], [-2.124, -2.124, -2.952], [-8.495, -6.372, -1.5], [-4.247, -6.372, -1.5], [-4.247, -2.124, -1.5], [-8.495, -2.124, -1.5], [-8.495, -4.248, -0.047], [-4.247, -4.248, -0.047], [-4.247, 0.0, -0.047], [0.0, 0.0, -0.047], [-10.618, -4.248, 1.5], [-6.371, -4.248, 1.5], [-6.371, 0.0, 1.5], [-2.124, 0.0, 1.5], [-10.618, -6.372, 3.048], [-6.371, -6.372, 3.048], [-6.371, -2.124, 3.048], [-2.124, -2.124, 3.048], [-8.495, -6.372, 4.501], [-4.247, -6.372, 4.501], [-4.247, -2.124, 4.501], [-8.495, -2.124, 4.501], [-8.495, -4.248, 5.954], [-4.247, -4.248, 5.954], [-4.247, 0.0, 5.954], [0.0, 0.0, 5.954], [-10.618, -4.248, 7.501], [-6.371, -4.248, 7.501], [-6.371, 0.0, 7.501], [-2.124, 0.0, 7.501], [-10.594, -6.371, 9.03], [-6.428, -6.369, 9.049], [-6.39, -2.126, 9.027], [-2.115, -2.123, 9.022], [-4.251, -6.389, 10.433], [-4.25, -2.14, 10.458], [-8.504, -2.153, 10.51], [-8.528, -6.37, 10.602], [-4.135, -4.275, 11.889], [-8.411, 0.003, 11.92], [-4.243, -0.064, 12.024], [-8.568, -4.227, 12.126], [-6.356, -1.106, 13.768], [-2.146, -2.847, 13.773], [-10.653, -6.221, 13.787], [-6.286, -7.938, 13.789], [-6.258, -4.519, 13.792], [-12.399, -7.948, 14.468], [-3.93, -1.07, 14.478], [-3.893, -4.52, 14.469], [-8.193, -2.894, 14.493], [-8.205, -6.206, 14.543], [-5.718, -6.228, 15.35], [-5.721, -2.813, 15.359], [-1.476, -1.146, 15.377], [-9.984, -7.916, 15.412], [-9.991, -4.531, 15.43], [-7.502, -1.141, 16.277], [-7.503, -7.922, 16.28], [-7.502, -4.531, 16.284], [-3.255, -2.821, 16.287], [-3.255, -6.23, 16.303], [-4.946, -4.526, 17.065], [-4.947, -7.93, 17.067], [-4.949, -1.131, 17.077], [-9.198, -2.827, 17.086], [-9.201, -6.229, 17.097], [-2.397, -4.524, 17.922], [-6.631, -6.229, 17.902], [-10.89, -7.935, 17.916], [-2.39, -1.127, 17.908], [-6.635, -2.83, 17.904], [-8.341, -4.529, 18.746], [-4.101, -6.228, 18.752], [-8.342, -7.929, 18.746], [-8.343, -1.13, 18.746], [-4.098, -2.828, 18.748], [-5.804, -4.529, 19.573], [-10.052, -6.231, 19.58], [-5.802, -7.929, 19.575], [-5.804, -1.133, 19.579], [-1.555, -2.828, 19.579], [-7.514, -2.833, 20.402], [-3.267, -4.529, 20.404], [-7.512, -6.231, 20.4], [-11.763, -7.928, 20.404], [-3.264, -1.132, 20.404], [-9.219, -4.534, 21.232], [-4.974, -6.226, 21.233], [-9.22, -7.93, 21.232], [-0.72, -1.131, 21.233], [-4.974, -2.83, 21.232], [-6.678, -4.532, 22.058], [-10.924, -6.228, 22.061], [-6.67, -7.925, 22.063], [-6.681, -1.132, 22.064], [-2.423, -2.835, 22.064], [-4.138, -4.529, 22.887], [-8.385, -6.234, 22.885], [-4.145, -7.921, 22.887], [-4.132, -1.133, 22.888], [-8.392, -2.841, 22.887], [-5.861, -2.837, 23.706], [-10.099, -4.55, 23.733], [-5.853, -6.213, 23.732], [-10.108, -7.925, 23.708], [-1.598, -1.133, 23.715], [-7.547, -4.531, 24.563], [-3.298, -6.233, 24.564], [-7.516, -7.91, 24.554], [-7.576, -1.132, 24.555], [-3.267, -2.851, 24.553], [-4.999, -4.514, 25.359], [-9.246, -6.248, 25.361], [-5.018, -7.897, 25.356], [-5.022, -1.134, 25.299], [-9.266, -2.864, 25.356]]}, "structure_relaxed_in_r2scan": {"lattice_angstrom": [[-8.495, 0.0, 0.0], [-4.247, -8.496, 0.0], [0.948, -3.252, 43.329]], "species": ["Ta", "Ta", "Ta", "Ta", "Ta", "Ni", "Ni", "Ni", "Ni", "Ni", "Ni", "Ni", "Ni", "Ni", "Ni", "Ni", "Ni", "Ni", "P", "P", "P", "P", "P", "Ni", "Ni", "As", "In", "In", "In", "In", "As", "As", "As", "As", "In", "In", "In", "In", "P", "P", "P", "P", "In", "In", "In", "In", "As", "As", "As", "As", "In", "In", "In", "In", "P", "P", "P", "P", "In", "In", "In", "In", "As", "As", "As", "As", "In", "In", "In", "In", "P", "P", "P", "P", "In", "In", "In", "In", "As", "As", "As", "As", "In", "In", "In", "In", "P", "P", "P", "P", "In", "In", "In", "In", "As", "As", "As", "As", "As", "Ni", "Ni", "Ni", "Ni", "Ni", "Ni", "Ni", "Ni", "Ni", "Ni", "Ta", "Ta", "Ta", "Ta", "Ta", "Ni", "Ni", "Ni", "Ni", "Ni", "Ni", "Ni", "Ni", "Ni", "Ni", "Ni", "Ni", "Ni", "Ni", "Ni", "Ta", "Ta", "Ta", "Ta", "Ta", "Ni", "Ni", "Ni", "Ni", "Ni", "Ni", "Ni", "Ni", "Ni", "Ni", "Ni", "Ni", "Ni", "Ni", "Ni", "Ta", "Ta", "Ta", "Ta", "Ta", "Ni", "Ni", "Ni", "Ni", "Ni", "Ni", "Ni", "Ni", "Ni", "Ni", "Ni", "Ni", "Ni", "Ni", "Ni"], "cartesian_positions_angstrom": [[-7.648, -6.372, -17.171], [-11.925, -8.036, -17.133], [-3.428, -4.715, -17.138], [-3.455, -1.325, -17.086], [-7.706, -2.905, -17.076], [-9.38, -7.985, -16.43], [-9.392, -4.764, -16.438], [-5.194, -6.367, -16.395], [-5.143, -2.978, -16.345], [-0.909, -1.262, -16.341], [-11.144, -6.381, -15.293], [-7.159, -8.244, -15.232], [-7.152, -4.5, -15.264], [-2.554, -3.421, -15.196], [-6.785, -0.804, -15.173], [-4.705, -4.661, -14.596], [-4.698, -8.077, -14.604], [-8.473, -6.356, -14.598], [-6.181, -2.78, -14.429], [-1.923, -1.464, -14.416], [-6.199, -6.37, -14.444], [-9.309, -4.423, -14.286], [-9.33, -8.262, -14.255], [-8.383, -2.356, -14.086], [-4.157, -1.849, -14.12], [-3.759, -6.369, -13.263], [-8.43, -0.53, -12.173], [-4.187, -3.675, -12.19], [-4.258, -0.573, -11.839], [-8.494, -3.668, -11.839], [-2.043, -0.0, -10.563], [-6.279, -4.241, -10.565], [-2.18, -4.197, -10.499], [-6.428, -0.044, -10.479], [-10.622, -6.365, -8.98], [-6.368, -6.371, -8.992], [-6.374, -2.167, -8.933], [-2.127, -2.079, -8.937], [-8.495, -6.372, -7.501], [-4.247, -6.372, -7.501], [-4.247, -2.124, -7.501], [-8.495, -2.124, -7.501], [-8.495, -4.248, -6.048], [-4.247, -4.248, -6.048], [-4.247, 0.0, -6.048], [0.0, 0.0, -6.048], [-10.618, -4.248, -4.501], [-6.371, -4.248, -4.501], [-6.371, 0.0, -4.501], [-2.124, 0.0, -4.501], [-10.618, -6.372, -2.952], [-6.371, -6.372, -2.952], [-6.371, -2.124, -2.952], [-2.124, -2.124, -2.952], [-8.495, -6.372, -1.5], [-4.247, -6.372, -1.5], [-4.247, -2.124, -1.5], [-8.495, -2.124, -1.5], [-8.495, -4.248, -0.047], [-4.247, -4.248, -0.047], [-4.247, 0.0, -0.047], [0.0, 0.0, -0.047], [-10.618, -4.248, 1.5], [-6.371, -4.248, 1.5], [-6.371, 0.0, 1.5], [-2.124, 0.0, 1.5], [-10.618, -6.372, 3.048], [-6.371, -6.372, 3.048], [-6.371, -2.124, 3.048], [-2.124, -2.124, 3.048], [-8.495, -6.372, 4.501], [-4.247, -6.372, 4.501], [-4.247, -2.124, 4.501], [-8.495, -2.124, 4.501], [-8.495, -4.248, 5.954], [-4.247, -4.248, 5.954], [-4.247, 0.0, 5.954], [0.0, 0.0, 5.954], [-10.618, -4.248, 7.501], [-6.371, -4.248, 7.501], [-6.371, 0.0, 7.501], [-2.124, 0.0, 7.501], [-10.585, -6.374, 9.045], [-6.431, -6.373, 9.056], [-6.396, -2.127, 9.055], [-2.105, -2.123, 9.05], [-4.257, -6.382, 10.419], [-4.247, -2.143, 10.473], [-8.499, -2.152, 10.551], [-8.511, -6.382, 10.61], [-4.076, -4.29, 11.905], [-8.374, 0.036, 11.929], [-4.23, -0.072, 12.034], [-8.577, -4.258, 12.159], [-6.346, -1.089, 13.776], [-2.147, -2.831, 13.777], [-10.663, -6.219, 13.793], [-6.282, -7.964, 13.793], [-6.247, -4.503, 13.794], [-12.394, -7.954, 14.484], [-3.939, -1.059, 14.501], [-3.879, -4.506, 14.479], [-8.214, -2.911, 14.518], [-8.226, -6.184, 14.533], [-5.71, -6.229, 15.352], [-5.705, -2.819, 15.375], [-1.46, -1.142, 15.4], [-9.962, -7.911, 15.419], [-9.975, -4.529, 15.435], [-7.474, -1.143, 16.293], [-7.482, -7.905, 16.291], [-7.477, -4.532, 16.297], [-3.23, -2.814, 16.31], [-3.232, -6.226, 16.314], [-4.933, -4.526, 17.069], [-4.927, -7.921, 17.064], [-4.932, -1.128, 17.073], [-9.176, -2.824, 17.086], [-9.181, -6.221, 17.098], [-2.373, -4.521, 17.922], [-6.615, -6.223, 17.91], [-10.87, -7.928, 17.917], [-2.367, -1.117, 17.907], [-6.617, -2.827, 17.912], [-8.332, -4.525, 18.747], [-4.092, -6.226, 18.745], [-8.335, -7.927, 18.741], [-8.337, -1.128, 18.739], [-4.092, -2.826, 18.743], [-5.808, -4.525, 19.584], [-10.056, -6.228, 19.581], [-5.807, -7.923, 19.582], [-5.81, -1.126, 19.583], [-1.562, -2.827, 19.583], [-7.521, -2.825, 20.405], [-3.276, -4.525, 20.404], [-7.52, -6.224, 20.402], [-11.772, -7.922, 20.405], [-3.274, -1.125, 20.4], [-9.235, -4.532, 21.235], [-4.985, -6.223, 21.234], [-9.229, -7.922, 21.231], [-0.732, -1.127, 21.232], [-4.98, -2.825, 21.228], [-6.685, -4.528, 22.056], [-10.934, -6.225, 22.058], [-6.682, -7.919, 22.055], [-6.686, -1.126, 22.059], [-2.435, -2.833, 22.058], [-4.149, -4.526, 22.888], [-8.394, -6.226, 22.892], [-4.154, -7.913, 22.887], [-4.142, -1.127, 22.886], [-8.4, -2.837, 22.883], [-5.874, -2.832, 23.702], [-10.116, -4.543, 23.73], [-5.872, -6.208, 23.732], [-10.12, -7.918, 23.705], [-1.621, -1.127, 23.702], [-7.566, -4.527, 24.559], [-3.318, -6.222, 24.561], [-7.539, -7.902, 24.547], [-7.604, -1.13, 24.538], [-3.287, -2.852, 24.543], [-5.016, -4.51, 25.374], [-9.265, -6.239, 25.379], [-5.041, -7.885, 25.349], [-5.03, -1.135, 25.287], [-9.281, -2.858, 25.348]]}}, {"contact_face": "(101)", "contact_strains_percent": [3.1, 1.2], "area_angstrom2": 108.3, "formula": "As31In54Ni84P31Ta22", "electron_barrier_eV": -0.09, "hole_barrier_eV": 0.84, "interface_energy_J_per_m2": 0.69, "rough_electron_barriers_at_the_semiconductors_upper_and_lower_faces_from_the_field_in_its_middle_eV": [-0.18, 0.01], "k_mesh": [4, 2, 1], "largest_force_eV_per_angstrom": 0.079, "relaxation_settled": true, "thickest_mixed_layer_angstrom": 1.6, "contact_atoms": 106, "contact_atoms_over_3.6_angstrom_from_the_semiconductors": 47, "structure_from_the_learned_potential": {"lattice_angstrom": [[-8.495, 0.0, 0.0], [-4.247, -12.744, 0.0], [2.18, 3.532, 39.701]], "species": ["Ni", "Ni", "Ni", "Ni", "Ni", "Ni", "Ni", "Ta", "Ta", "Ta", "Ta", "Ta", "Ta", "Ta", "Ni", "Ni", "Ni", "Ni", "Ni", "Ni", "Ni", "Ni", "P", "P", "Ni", "Ni", "Ni", "Ni", "Ni", "Ni", "Ni", "P", "P", "Ni", "Ni", "Ni", "Ni", "P", "P", "P", "Ni", "Ni", "Ta", "In", "In", "In", "In", "In", "In", "As", "As", "As", "As", "As", "As", "In", "In", "In", "In", "In", "In", "P", "P", "P", "P", "P", "P", "In", "In", "In", "In", "In", "In", "As", "As", "As", "As", "As", "As", "In", "In", "In", "In", "In", "In", "P", "P", "P", "P", "P", "P", "In", "In", "In", "In", "In", "In", "As", "As", "As", "As", "As", "As", "In", "In", "In", "In", "In", "In", "P", "P", "P", "P", "P", "P", "In", "In", "In", "In", "In", "In", "As", "As", "As", "As", "As", "As", "In", "In", "In", "In", "In", "In", "P", "P", "P", "P", "P", "P", "In", "In", "In", "In", "In", "In", "As", "As", "As", "As", "As", "As", "As", "Ni", "Ni", "Ni", "Ni", "Ni", "Ni", "Ni", "Ni", "Ni", "Ni", "Ni", "Ni", "Ni", "Ni", "Ni", "Ni", "Ni", "Ni", "Ni", "Ni", "Ni", "Ta", "Ta", "Ta", "Ta", "Ta", "Ta", "Ta", "Ni", "Ni", "Ni", "Ni", "Ni", "Ni", "Ni", "Ni", "Ni", "Ni", "Ni", "Ni", "Ni", "Ni", "Ni", "Ni", "Ni", "Ni", "Ni", "Ni", "Ni", "Ta", "Ta", "Ta", "Ta", "Ta", "Ta", "Ta", "Ni", "Ni", "Ni", "Ni", "Ni", "Ni", "Ni", "Ni", "Ni", "Ni", "Ni", "Ni", "Ni", "Ni"], "cartesian_positions_angstrom": [[-6.026, -0.81, -17.568], [-6.039, -8.188, -17.532], [-5.995, -11.808, -17.549], [-5.989, -4.463, -17.539], [-10.258, -6.247, -17.477], [-10.269, -9.908, -17.485], [-1.734, -2.704, -17.479], [-11.972, -11.715, -16.718], [-7.693, -2.663, -16.701], [-3.446, -0.914, -16.691], [-7.787, -9.98, -16.665], [-3.538, -8.071, -16.687], [-7.708, -6.371, -16.65], [-3.528, -4.45, -16.465], [-5.275, -6.333, -16.152], [-5.275, -2.554, -16.078], [-9.448, -11.791, -16.059], [-5.233, -10.022, -16.043], [-9.263, -4.514, -15.929], [-9.578, -8.05, -15.898], [-0.871, -0.836, -15.902], [-6.741, -11.916, -15.185], [-1.884, -2.728, -15.131], [-2.132, -6.216, -15.099], [-6.614, -4.454, -15.026], [-7.024, -0.784, -15.033], [-11.341, -9.725, -14.925], [-7.429, -8.48, -14.62], [-4.98, -8.249, -14.487], [-4.408, -11.689, -14.274], [-4.632, -0.624, -14.274], [-6.328, -6.514, -14.247], [-10.549, -11.642, -14.166], [-3.904, -2.95, -14.122], [-4.108, -5.905, -14.077], [-8.563, -6.258, -14.083], [-8.372, -2.672, -14.06], [-6.067, -2.513, -14.048], [-6.063, -10.165, -13.967], [-9.499, -8.949, -13.946], [-8.415, -10.812, -13.912], [-1.98, -4.466, -13.756], [-2.182, -0.872, -13.557], [-8.105, -0.684, -12.301], [-8.375, -4.484, -12.146], [-4.056, -7.808, -12.165], [-4.085, -4.418, -11.98], [-8.653, -12.598, -11.837], [-8.463, -7.692, -11.837], [-1.995, -0.081, -10.745], [-6.243, -8.424, -10.601], [-6.292, -4.297, -10.526], [-10.614, -8.406, -10.469], [-1.97, -4.245, -10.435], [-6.487, -0.032, -10.365], [-10.644, -10.545, -8.932], [-2.131, -6.336, -8.876], [-6.36, -10.591, -9.069], [-6.36, -6.405, -8.928], [-6.367, -2.214, -8.917], [-2.127, -2.083, -8.967], [-8.495, -10.62, -7.501], [-8.495, -6.372, -7.501], [-4.247, -10.62, -7.501], [-4.247, -6.372, -7.501], [-4.247, -2.124, -7.501], [-8.495, -2.124, -7.501], [-8.495, -8.496, -6.048], [-8.495, -4.248, -6.048], [-4.247, -8.496, -6.048], [-4.247, -4.248, -6.048], [-4.247, 0.0, -6.048], [0.0, 0.0, -6.048], [-10.618, -8.496, -4.501], [-2.124, -4.248, -4.501], [-6.371, -8.496, -4.501], [-6.371, -4.248, -4.501], [-6.371, 0.0, -4.501], [-2.124, 0.0, -4.501], [-10.618, -10.62, -2.952], [-2.124, -6.372, -2.952], [-6.371, -10.62, -2.952], [-6.371, -6.372, -2.952], [-6.371, -2.124, -2.952], [-2.124, -2.124, -2.952], [-8.495, -10.62, -1.5], [-8.495, -6.372, -1.5], [-4.247, -10.62, -1.5], [-4.247, -6.372, -1.5], [-4.247, -2.124, -1.5], [-8.495, -2.124, -1.5], [-8.495, -8.496, -0.047], [-8.495, -4.248, -0.047], [-4.247, -8.496, -0.047], [-4.247, -4.248, -0.047], [-4.247, 0.0, -0.047], [0.0, 0.0, -0.047], [-10.618, -8.496, 1.5], [-2.124, -4.248, 1.5], [-6.371, -8.496, 1.5], [-6.371, -4.248, 1.5], [-6.371, 0.0, 1.5], [-2.124, 0.0, 1.5], [-10.618, -10.62, 3.048], [-2.124, -6.372, 3.048], [-6.371, -10.62, 3.048], [-6.371, -6.372, 3.048], [-6.371, -2.124, 3.048], [-2.124, -2.124, 3.048], [-8.495, -10.62, 4.501], [-8.495, -6.372, 4.501], [-4.247, -10.62, 4.501], [-4.247, -6.372, 4.501], [-4.247, -2.124, 4.501], [-8.495, -2.124, 4.501], [-8.495, -8.496, 5.954], [-8.495, -4.248, 5.954], [-4.247, -8.496, 5.954], [-4.247, -4.248, 5.954], [-4.247, 0.0, 5.954], [0.0, 0.0, 5.954], [-10.618, -8.496, 7.501], [-2.124, -4.248, 7.501], [-6.371, -8.496, 7.501], [-6.371, -4.248, 7.501], [-6.371, 0.0, 7.501], [-2.124, 0.0, 7.501], [-10.595, -10.619, 9.029], [-2.063, -6.371, 9.038], [-6.42, -10.618, 9.033], [-6.429, -6.371, 9.052], [-6.418, -2.124, 9.032], [-2.118, -2.124, 9.029], [-4.238, -6.387, 10.407], [-4.261, -10.642, 10.426], [-4.27, -2.114, 10.441], [-8.519, -2.168, 10.544], [-8.512, -10.598, 10.562], [-8.502, -6.379, 10.637], [-4.093, -4.257, 11.817], [-4.082, -8.515, 11.824], [-8.392, -0.008, 11.928], [-8.401, -12.754, 11.973], [-8.476, -8.506, 12.189], [-8.472, -4.249, 12.182], [-2.165, -2.76, 13.666], [-10.641, -10.066, 13.677], [-6.244, -0.964, 13.701], [-10.57, -6.408, 13.726], [-6.185, -11.86, 13.714], [-6.089, -8.219, 13.748], [-6.084, -4.603, 13.75], [-11.971, -11.926, 14.298], [-3.516, -4.592, 14.302], [-7.633, -10.023, 14.311], [-3.448, -0.892, 14.307], [-7.665, -6.408, 14.305], [-3.502, -8.227, 14.307], [-7.626, -2.812, 14.318], [-9.407, -8.248, 14.805], [-9.414, -4.567, 14.81], [-9.428, -11.83, 14.916], [-0.926, -1.019, 14.931], [-5.173, -2.728, 15.002], [-5.174, -10.079, 15.002], [-5.203, -6.412, 15.038], [-2.753, -2.764, 15.909], [-11.248, -10.065, 15.91], [-2.766, -6.405, 15.924], [-6.996, -0.964, 15.923], [-6.997, -11.861, 15.917], [-6.993, -8.221, 15.928], [-6.992, -4.602, 15.933], [-8.728, -6.406, 16.591], [-8.721, -10.038, 16.618], [-8.719, -2.794, 16.626], [-4.48, -11.907, 16.642], [-4.477, -0.925, 16.65], [-4.482, -4.579, 16.68], [-4.476, -8.242, 16.677], [-10.433, -8.23, 17.414], [-1.944, -4.588, 17.425], [-10.443, -11.875, 17.437], [-1.947, -0.959, 17.428], [-6.199, -2.771, 17.461], [-6.194, -10.06, 17.446], [-6.202, -6.414, 17.472], [-7.924, -8.223, 18.226], [-3.672, -10.072, 18.235], [-7.921, -11.864, 18.227], [-7.93, -0.963, 18.246], [-3.678, -2.763, 18.242], [-7.922, -4.595, 18.24], [-3.68, -6.405, 18.254], [-5.397, -8.244, 19.048], [-9.645, -10.052, 19.019], [-5.393, -11.887, 19.034], [-5.396, -0.956, 19.044], [-1.144, -2.764, 19.026], [-5.406, -4.592, 19.07], [-9.644, -6.398, 19.009], [-2.876, -8.24, 19.799], [-7.125, -10.064, 19.815], [-11.366, -11.893, 19.814], [-2.875, -0.947, 19.81], [-7.133, -2.764, 19.833], [-2.875, -4.574, 19.825], [-7.14, -6.416, 19.837], [-4.634, -6.433, 20.639], [-8.866, -8.216, 20.596], [-4.601, -10.092, 20.616], [-8.863, -11.87, 20.606], [-0.363, -0.944, 20.672], [-4.613, -2.78, 20.649], [-8.859, -4.569, 20.63], [-6.308, -8.258, 21.411], [-10.586, -10.064, 21.419], [-6.301, -11.91, 21.416], [-6.299, -0.971, 21.442], [-2.037, -2.715, 21.395], [-6.375, -4.593, 21.473], [-10.573, -6.394, 21.386]]}, "structure_relaxed_in_r2scan": {"lattice_angstrom": [[-8.495, 0.0, 0.0], [-4.247, -12.744, 0.0], [2.149, 3.533, 39.699]], "species": ["Ni", "Ni", "Ni", "Ni", "Ni", "Ni", "Ni", "Ta", "Ta", "Ta", "Ta", "Ta", "Ta", "Ta", "Ni", "Ni", "Ni", "Ni", "Ni", "Ni", "Ni", "Ni", "P", "P", "Ni", "Ni", "Ni", "Ni", "Ni", "Ni", "Ni", "P", "P", "Ni", "Ni", "Ni", "Ni", "P", "P", "P", "Ni", "Ni", "Ta", "In", "In", "In", "In", "In", "In", "As", "As", "As", "As", "As", "As", "In", "In", "In", "In", "In", "In", "P", "P", "P", "P", "P", "P", "In", "In", "In", "In", "In", "In", "As", "As", "As", "As", "As", "As", "In", "In", "In", "In", "In", "In", "P", "P", "P", "P", "P", "P", "In", "In", "In", "In", "In", "In", "As", "As", "As", "As", "As", "As", "In", "In", "In", "In", "In", "In", "P", "P", "P", "P", "P", "P", "In", "In", "In", "In", "In", "In", "As", "As", "As", "As", "As", "As", "In", "In", "In", "In", "In", "In", "P", "P", "P", "P", "P", "P", "In", "In", "In", "In", "In", "In", "As", "As", "As", "As", "As", "As", "As", "Ni", "Ni", "Ni", "Ni", "Ni", "Ni", "Ni", "Ni", "Ni", "Ni", "Ni", "Ni", "Ni", "Ni", "Ni", "Ni", "Ni", "Ni", "Ni", "Ni", "Ni", "Ta", "Ta", "Ta", "Ta", "Ta", "Ta", "Ta", "Ni", "Ni", "Ni", "Ni", "Ni", "Ni", "Ni", "Ni", "Ni", "Ni", "Ni", "Ni", "Ni", "Ni", "Ni", "Ni", "Ni", "Ni", "Ni", "Ni", "Ni", "Ta", "Ta", "Ta", "Ta", "Ta", "Ta", "Ta", "Ni", "Ni", "Ni", "Ni", "Ni", "Ni", "Ni", "Ni", "Ni", "Ni", "Ni", "Ni", "Ni", "Ni"], "cartesian_positions_angstrom": [[-6.014, -0.804, -17.572], [-6.023, -8.184, -17.53], [-5.971, -11.821, -17.555], [-5.971, -4.473, -17.548], [-10.234, -6.245, -17.509], [-10.243, -9.913, -17.496], [-1.718, -2.719, -17.487], [-11.962, -11.714, -16.721], [-7.682, -2.679, -16.717], [-3.45, -0.906, -16.672], [-7.778, -9.984, -16.672], [-3.514, -8.069, -16.701], [-7.693, -6.352, -16.668], [-3.547, -4.444, -16.484], [-5.243, -6.346, -16.15], [-5.257, -2.558, -16.097], [-9.427, -11.788, -16.047], [-5.2, -10.023, -16.066], [-9.276, -4.517, -15.993], [-9.535, -8.04, -15.945], [-0.865, -0.84, -15.909], [-6.728, -11.893, -15.195], [-1.888, -2.723, -15.165], [-2.126, -6.239, -15.15], [-6.626, -4.46, -15.046], [-7.043, -0.783, -15.047], [-11.269, -9.744, -14.995], [-7.406, -8.472, -14.657], [-4.962, -8.255, -14.5], [-4.421, -11.658, -14.279], [-4.674, -0.62, -14.242], [-6.302, -6.504, -14.255], [-10.574, -11.673, -14.126], [-3.908, -2.936, -14.124], [-4.089, -5.924, -14.078], [-8.537, -6.276, -14.069], [-8.39, -2.68, -14.065], [-6.079, -2.52, -14.081], [-6.067, -10.142, -13.989], [-9.472, -8.898, -13.958], [-8.439, -10.803, -13.924], [-1.99, -4.484, -13.844], [-2.229, -0.9, -13.574], [-8.117, -0.706, -12.355], [-8.426, -4.444, -12.14], [-4.049, -7.832, -12.191], [-4.058, -4.375, -12.004], [-8.678, -12.51, -11.838], [-8.452, -7.692, -11.838], [-2.027, -0.086, -10.741], [-6.23, -8.436, -10.602], [-6.294, -4.292, -10.551], [-10.611, -8.43, -10.481], [-1.977, -4.259, -10.394], [-6.525, -0.044, -10.38], [-10.645, -10.557, -8.937], [-2.133, -6.362, -8.885], [-6.36, -10.604, -9.075], [-6.358, -6.396, -8.949], [-6.364, -2.23, -8.93], [-2.127, -2.094, -8.974], [-8.495, -10.62, -7.501], [-8.495, -6.372, -7.501], [-4.247, -10.62, -7.501], [-4.247, -6.372, -7.501], [-4.247, -2.124, -7.501], [-8.495, -2.124, -7.501], [-8.495, -8.496, -6.048], [-8.495, -4.248, -6.048], [-4.247, -8.496, -6.048], [-4.247, -4.248, -6.048], [-4.247, 0.0, -6.048], [0.0, 0.0, -6.048], [-10.618, -8.496, -4.501], [-2.124, -4.248, -4.501], [-6.371, -8.496, -4.501], [-6.371, -4.248, -4.501], [-6.371, 0.0, -4.501], [-2.124, 0.0, -4.501], [-10.618, -10.62, -2.952], [-2.124, -6.372, -2.952], [-6.371, -10.62, -2.952], [-6.371, -6.372, -2.952], [-6.371, -2.124, -2.952], [-2.124, -2.124, -2.952], [-8.495, -10.62, -1.5], [-8.495, -6.372, -1.5], [-4.247, -10.62, -1.5], [-4.247, -6.372, -1.5], [-4.247, -2.124, -1.5], [-8.495, -2.124, -1.5], [-8.495, -8.496, -0.047], [-8.495, -4.248, -0.047], [-4.247, -8.496, -0.047], [-4.247, -4.248, -0.047], [-4.247, 0.0, -0.047], [0.0, 0.0, -0.047], [-10.618, -8.496, 1.5], [-2.124, -4.248, 1.5], [-6.371, -8.496, 1.5], [-6.371, -4.248, 1.5], [-6.371, 0.0, 1.5], [-2.124, 0.0, 1.5], [-10.618, -10.62, 3.048], [-2.124, -6.372, 3.048], [-6.371, -10.62, 3.048], [-6.371, -6.372, 3.048], [-6.371, -2.124, 3.048], [-2.124, -2.124, 3.048], [-8.495, -10.62, 4.501], [-8.495, -6.372, 4.501], [-4.247, -10.62, 4.501], [-4.247, -6.372, 4.501], [-4.247, -2.124, 4.501], [-8.495, -2.124, 4.501], [-8.495, -8.496, 5.954], [-8.495, -4.248, 5.954], [-4.247, -8.496, 5.954], [-4.247, -4.248, 5.954], [-4.247, 0.0, 5.954], [0.0, 0.0, 5.954], [-10.618, -8.496, 7.501], [-2.124, -4.248, 7.501], [-6.371, -8.496, 7.501], [-6.371, -4.248, 7.501], [-6.371, 0.0, 7.501], [-2.124, 0.0, 7.501], [-10.603, -10.624, 9.045], [-2.062, -6.372, 9.051], [-6.442, -10.618, 9.05], [-6.448, -6.372, 9.064], [-6.44, -2.127, 9.049], [-2.121, -2.121, 9.045], [-4.252, -6.378, 10.405], [-4.278, -10.641, 10.434], [-4.285, -2.104, 10.444], [-8.532, -2.172, 10.572], [-8.527, -10.581, 10.586], [-8.507, -6.373, 10.656], [-4.062, -4.247, 11.824], [-4.047, -8.506, 11.827], [-8.371, -0.0, 11.951], [-8.38, -12.749, 11.984], [-8.419, -8.487, 12.253], [-8.424, -4.259, 12.245], [-2.168, -2.756, 13.668], [-10.642, -10.074, 13.677], [-6.22, -0.975, 13.716], [-10.54, -6.411, 13.742], [-6.188, -11.849, 13.724], [-6.038, -8.216, 13.794], [-6.038, -4.618, 13.794], [-11.937, -11.931, 14.283], [-3.496, -4.598, 14.283], [-7.6, -10.016, 14.306], [-3.432, -0.888, 14.286], [-7.652, -6.412, 14.284], [-3.481, -8.225, 14.287], [-7.582, -2.817, 14.314], [-9.387, -8.266, 14.848], [-9.392, -4.549, 14.847], [-9.394, -11.826, 14.932], [-0.898, -1.015, 14.938], [-5.143, -2.724, 15.019], [-5.146, -10.086, 15.023], [-5.195, -6.412, 15.079], [-2.754, -2.767, 15.919], [-11.248, -10.06, 15.919], [-2.77, -6.405, 15.94], [-6.998, -0.958, 15.937], [-6.996, -11.867, 15.933], [-7.0, -8.221, 15.952], [-7.002, -4.607, 15.954], [-8.712, -6.411, 16.582], [-8.702, -10.045, 16.614], [-8.702, -2.786, 16.616], [-4.462, -11.906, 16.631], [-4.463, -0.926, 16.635], [-4.468, -4.58, 16.667], [-4.462, -8.246, 16.664], [-10.423, -8.231, 17.415], [-1.933, -4.589, 17.427], [-10.435, -11.872, 17.436], [-1.938, -0.96, 17.424], [-6.189, -2.77, 17.457], [-6.183, -10.06, 17.456], [-6.193, -6.415, 17.484], [-7.917, -8.222, 18.234], [-3.666, -10.075, 18.24], [-7.911, -11.863, 18.234], [-7.929, -0.963, 18.254], [-3.67, -2.764, 18.245], [-7.917, -4.6, 18.241], [-3.674, -6.406, 18.26], [-5.393, -8.246, 19.052], [-9.641, -10.051, 19.022], [-5.391, -11.887, 19.03], [-5.393, -0.955, 19.034], [-1.143, -2.767, 19.026], [-5.4, -4.592, 19.061], [-9.64, -6.399, 19.013], [-2.876, -8.245, 19.794], [-7.126, -10.055, 19.811], [-11.366, -11.886, 19.813], [-2.876, -0.947, 19.797], [-7.13, -2.772, 19.817], [-2.878, -4.577, 19.818], [-7.138, -6.41, 19.83], [-4.64, -6.431, 20.634], [-8.874, -8.211, 20.595], [-4.613, -10.092, 20.621], [-8.871, -11.872, 20.598], [-0.37, -0.943, 20.656], [-4.621, -2.777, 20.634], [-8.867, -4.567, 20.618], [-6.319, -8.259, 21.409], [-10.59, -10.061, 21.408], [-6.319, -11.903, 21.394], [-6.324, -0.975, 21.41], [-2.064, -2.709, 21.385], [-6.369, -4.595, 21.442], [-10.59, -6.397, 21.372]]}}], "notes_on_the_results": {"notes": ["in cells 1 and 2 the two interfaces together are rich in the semiconductor's anions, as the search could choose among a face's endings and add atoms; a real contact with fewer to draw on could have another barrier", "at electron barriers under 0.10 eV the Fermi level is inside r²SCAN's own conduction band, whose electrons may hold the barrier up", "in 1 of its 2 cells the two crystals have mixed, so the interface isn't abrupt: the barrier there is that of the mixed layer found, and not of the contact's own crystal and face, and the interface energy includes the heat of that reaction, as far as this thin cell and short search let it go", "the search could add or remove atoms at the chemical potentials given, as if from a reservoir, and the interface energy includes what that gained; had the two crystals been their only source, with pure elements left over or the alloy's proportions shifted, the same cells would give 1.16 J/m², or less if those elements reacted in turn", "along (001) this ordered alloy is a stack of pure planes, and the search tried only three of each face's four endings, so which parent compound's layer meets the contact, and a surplus of up to a plane, may come from that limit or from only a slight preference"]}, "run_times": ["structure search with the learned potential PET-MAD, 5 runs (165 to 222 atoms): 785 to 1,662 s each on 16 vCPUs (AMD EPYC).", "r²SCAN relaxation in our DFT code (169 atoms): 291 s on 16 vCPUs (AMD EPYC).", "r²SCAN single point in our DFT code (169 atoms): 914 s on 60 vCPUs (AMD EPYC).", "r²SCAN relaxation in our DFT code (222 atoms): 416 s on 60 vCPUs (Intel Xeon).", "r²SCAN single point in our DFT code (222 atoms): 302 s on 60 vCPUs (Intel Xeon)."]}